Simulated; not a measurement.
{"formula": "La5AgS8", "space_group": "I-4", "property": "lattice thermal conductivity", "of": {"temperature_K": 600}, "method": {"name": "the phonons' Boltzmann equation with three-phonon, four-phonon and isotope scattering, and wave-like tunnelling between branches, on forces from r²SCAN", "program": "The DFT code, phono3py 4.13 and FourPhonon 1.3, with our own scripts for the force constants", "known_error": "In our tests near 300 K, some in PBEsol, crystals that were too anharmonic for this method or had imaginary modes came out at 0.3 to 4 times the measured value."}, "notes": ["The crystal is taken as perfectly ordered, and any mixing of its elements on one kind of site, as in a solid solution, would usually lower the conductivity, and greatly if their masses differ widely.", "Wavevectors q are in the reciprocal axes of the conventional cell.", "The remaining notes are on the crystal's structure and ground state.", "r²SCAN puts Cu's and Ag's filled d levels too high, so such a compound's gap is typically 0.6 to 1.1 eV too narrow, and can close."], "caution": "Some of these results are doubtful; see the notes after them.", "structure": {"cell": {"a": 8.705, "c": 8.793}, "sites": [["Ag", "2a", 0, 0, 0], ["La", "2c", 0, 0.5, 0.25], ["La", "8g", 0.1331, 0.2508, 0.6322], ["S", "8g", 0.0677, 0.319, 0.9534], ["S", "8g", 0.0773, 0.1829, 0.3165]], "relaxed_in": "r²SCAN", "starting_structure": "a calculated one from the Materials Project"}, "values": {"conductivity_W_per_m_K": null}, "ground_state": {"method": "r²SCAN", "program": "dft", "energy_above_hull_meV_per_atom": 28, "magnetic_order": "none"}, "notes_on_the_results": {"notes": ["The conductivity isn't settled, since at 600 K the calculated widths of its phonons are on average 37.5% of their frequencies, counting none as over 100%, and we trust this perturbation theory only up to 8%. Without four-phonon scattering, whose calculated rates are unsure once they are so high, the mean width would be 21.5%. The fitted force constants give no imaginary phonon.", "The solution itself came to 0.34 W/(m K), as a mean over directions. That and the figures below may be far off, and count as no values. In our tests, crystals that were too anharmonic mostly came out at 0.4 to 0.9 times their measured conductivities, but CuI at 4 times. The force constants were fitted to the forces in 100 randomly displaced supercells, with Born charges found by perturbation theory with r²SCAN.", "By direction, the solution came to 0.34 W/(m K) in the plane of a and b, and 0.33 along c.", "The heat capacity is 1.71 MJ/(m³ K). In displacements as large as classical thermal motion's, the cubic forces are 23% of the harmonic ones. The strongest bonds set that figure, which says little of a loosely held atom. Over all the modes, most of which carry little heat, the phonons' widths are on average 37.5% of their frequencies, and would be 21.5% without four-phonon scattering. Four-phonon collisions make 41% of the scattering of those that carry the heat.", "Half of the heat is carried by phonons below 104 cm⁻¹, and nine tenths below 256, in a spectrum that reaches 299. Half is carried by free paths of over 0.19 nm, in modes that hold 6.7% of the heat capacity. Half is carried by phonons that are faster than 0.94 km/s, and half by those that live longer than 0.25 ps. These medians follow whichever modes still carry the heat, so more scattering can raise them.", "By frequency, in steps of 50 cm⁻¹ from zero, the shares of the heat are 21, 28, 18, 7, 14 and 12%. By branch, counted from the lowest at each wavevector, the first 6 carry 4, 13, 1, 3, 6 and 11%, and the other 36 together 62%.", "These are the 8 modes with the largest shares of the heat on this mesh of 686 wavevectors, each with its number of equivalent wavevectors, its frequency, speed and lifetime, and their joint share: branch 2 at q = (1/7, 0, 0), ×4, 12 cm⁻¹, 1.9 km/s, 6.7 ps, 7.9%; branch 6 at q = (0, 0, 2/7), ×2, 54 cm⁻¹, 4.4 km/s, 1.7 ps, 3.6%; branch 2 at q = (0, 0, 1/7), ×2, 12 cm⁻¹, 2.2 km/s, 0.22 ps, 2.8%; branch 1 at q = (0, 0, 1/7), ×2, 12 cm⁻¹, 2.2 km/s, 0.22 ps, 2.8%; branch 6 at q = (1/7, 1/7, 2/7), ×8, 62 cm⁻¹, 4.0 km/s, 0.35 ps, 2.2%; branch 6 at q = (1/7, 2/7, 1/7), ×8, 59 cm⁻¹, 3.3 km/s, 0.29 ps, 1.3%; branch 6 at q = (1/7, 0, 2/7), ×8, 58 cm⁻¹, 4.2 km/s, 0.15 ps, 1.1%; branch 2 at q = (1/7, 1/7, 0), ×4, 18 cm⁻¹, 2.2 km/s, 0.62 ps, 0.8%. The modes nearest Γ also stand for the longer waves that the mesh misses, so their shares, and those of the lowest frequencies, depend on the mesh. The four-phonon rates are sampled at random, so the lifetime and share of a mode that is scattered mostly that way can be far off.", "It would be 17% higher without four-phonon scattering, the same with one isotope of each element, and the same by relaxation times. Tunnelling between modes gives 87% of it, or 0.29 W/(m K), which is left out of the shares of the heat above. In grains of 100 nm, whose walls scatter every phonon, it is 0.33 W/(m K), or 97% as much. That includes 0.29 W/(m K) of tunnelling, which was calculated again with the walls' scattering added to the modes' widths. Of the heat in those grains, tunnelling aside, half is carried below 105 cm⁻¹ and nine tenths below 256, and the lowest three branches carry 16%. With tunnelling, the conductivity within such a grain is 0.34 W/(m K) along a, 0.34 along b and 0.33 along c. Tunnelling isn't calculated again for the mean values without four-phonon scattering and with one isotope of each element, but is held at 0.29 W/(m K).", "By the fitted force constants, the lowest optical mode at Γ is 17 cm⁻¹, moving the atoms mostly along c, with 87% of its kinetic energy on Ag; and the lowest mode of the waves that double the cell, at q = (1/2, 1/2, 0), is 9 cm⁻¹, moving the atoms mostly along c, with 88% of its kinetic energy on Ag. Under 40 cm⁻¹ the fit can be off by tens of cm⁻¹, and can hide a weak instability. A mode can be low because its atoms are heavy, so these shares needn't show which atom is held most loosely.", "At 600 K its phonons are strongly damped. Heat then also shifts their frequencies, which is left out, and can change the value by a third or more.", "Its harmonic spectrum, by frozen waves, leaves it unsettled whether any mode is imaginary. The lowest came out at 1i cm⁻¹ at q = (1/2, 1/2, 0)."]}, "run_times": {"this_property": ["Drawing of randomly displaced supercells: 1 s on 4 vCPUs (AMD EPYC).", "r²SCAN single point, 104 runs: from 7 s (56 atoms, 4 k-points) to 47 s (70 atoms, 12 k-points) on 16 vCPUs (AMD EPYC), summing to 34 min.", "r²SCAN DFPT permittivity and Born charges with their ground state (14 atoms, 45 k-points, further k-points of its own for the field's response): 19 s on 4 vCPUs (AMD EPYC 9R45).", "phono3py and FourPhonon, phonon Boltzmann transport with three-phonon scattering and randomly sampled four-phonon processes, after a fit of force constants to given forces (14 atoms, 686 three-phonon q-points): 4.6 min on 16 vCPUs (AMD EPYC).", "Together these used 10 vCPU-hours."]}}